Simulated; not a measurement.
{"formula": "Hf2As2TeS", "space_group": "Imm2", "property": "optical response and colour of a metal", "method": {"name": "r²SCAN", "program": "dft", "known_error": "In our tests on 21 metals, its reflectance near 633 nm missed the measured one by 4 percentage points in the median, but by 19 to 28 in copper, TiN and AuAl₂, and in an earlier test by 38 in VN."}, "notes": ["The spectrum is that of independent particles, without local fields or spin–orbit coupling. The free electrons' damping isn't calculated, but taken as 0.1 eV. The transitions between bands are smeared by 0.1 eV, and their lifetimes, which would smooth peaks and dips, are left out.", "A reflectance is a flat surface's at normal incidence, and the colour is that of its mirror reflection in daylight. They and ε are means over polarisations. The film is free-standing and has that mean ε, and the sunlight is AM1.5G. The sphere is far smaller than the wavelength, and a value for a range is a mean over photon energy."], "caution": "Some of these results are doubtful; see the notes after them.", "structure": {"cell": {"a": 3.655, "b": 5.295, "c": 12.919}, "sites": [["Hf", "2a", 0, 0, 0], ["Hf", "2a", 0, 0, 0.255], ["As", "4d", 0, 0.239, 0.6241], ["Te", "2b", 0, 0.5, 0.3322], ["S", "2b", 0, 0.5, 0.907]], "relaxed_in": "r²SCAN", "starting_structure": "a calculated one from the Open Quantum Materials Database"}, "values": {"unscreened_plasma_energy_of_free_electrons_eV": null, "polarisation_of_plasmon_and_onset": "none, as they are those of the mean ε", "lowest_plasmon_eV": null, "interband_onset_eV": null, "reflectance_percent": {"450 nm": 41, "550 nm": 41, "633 nm": 42, "650 nm": 42}, "permittivity_at_633_nm": {"ε1": 5.1, "ε2": 13}, "interband_ε2": {"0.5 eV": 44, "0.75 eV": 24, "1 eV": 18, "1.25 eV": 16, "1.5 eV": 26, "2 eV": 13, "3 eV": 11, "5 eV": 11}, "colour_CIELAB": {"L*": 70, "a*": 1, "b*": 1, "C*": 1}, "sunlight_absorbed_by_an_opaque_piece_percent": 54, "daylight_through_a_10_nm_film_percent": 37, "width_of_hyperbolic_range_eV": 0.0, "absorption_of_a_small_sphere_in_water_um2_per_um3": {"400 to 700 nm": 11, "700 to 1350 nm": 6.2}, "mean_interband_ε2_from_800_to_2500_nm": 23}, "ground_state": {"method": "r²SCAN", "program": "dft", "energy_above_hull_meV_per_atom": 99, "magnetic_order": "none"}, "notes_on_the_results": {"notes": ["In this method it is a semimetal, whose few free carriers depend on how the Fermi level is smeared. Their plasma energy comes out about 0.8 eV (1.1 along a, 0.5 along b and 0.6 along c), which is too rough to count as a value, and the plasmon gets none either.", "Up to 8 eV, the mean ε₂ of the transitions between bands has local peaks of 26 at 1.5 eV and 18 at 3.8 eV. It is already over 1 at 0.3 eV, the lowest energy that is looked at, so no onset is given.", "At 633 nm, by axis, ε is 7.9 + 5.6i along a, −3.7 + 24i along b and 11 + 9.5i along c. Depending on the polarisation, it reflects 29% along a, 59% along b and 37% along c, a contrast of 31 points by the unrounded values.", "The absorption of a small sphere of it in water has no strong, clear peak between 0.5 and 5 eV, but rises to 37 μm² per μm³ by 5 eV. The sphere's plasmon needs ε₁ near −3.5 and a small ε₂.", "From 5.24 eV to 6.30 eV, ε₁ is negative for one polarisation and positive for another, and that is the widest of several such stretches. But to count as hyperbolic it has to be larger in size than ε₂ in both, and no such range is 0.05 eV wide. Within that stretch it comes nearest at 5.44 eV, where ε is 2.2 + 10i along a, −3.3 + 15i along b and 0.30 + 11i along c.", "The remaining notes are on the crystal's structure and ground state.", "The ground state's bands, in r²SCAN, touch or overlap only slightly, and that functional can close a real gap."]}, "run_times": {"this_property": ["r²SCAN single point with independent-particle optics (6 atoms, 480 k-points, 240-point k-mesh for the optics, 100 bands, k·p interpolation between the k-points): 61 s on 4 vCPUs (Intel Xeon)."]}}